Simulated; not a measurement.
{"formula": "C12H14N2S6", "space_group": "P-1", "property": "band gap", "method": {"name": "HSE06, without phonons or spin–orbit coupling, but for the values that name the coupling", "program": "dft", "known_error": ""}, "notes": ["HSE06's band edges were sought on its k-mesh, at points where the ground state's bands lie at or near their edges, and where its own levels pointed to a narrower gap. So a place that symmetry doesn't fix is usually taken from those bands, and is only rough.", "Coordinates of k are in the reciprocal axes of the conventional cell."], "structure": {"cell": {"a": 4.263, "b": 7.075, "c": 12.701, "alpha": 90.79, "beta": 97.17, "gamma": 97.72}, "sites": [["C", "2i", 0.0272, 0.4453, 0.2827], ["C", "2i", 0.0567, 0.2538, 0.4488], ["C", "2i", 0.2447, 0.3645, 0.37], ["C", "2i", 0.2632, 0.42, 0.1146], ["C", "2i", 0.3528, 0.7134, 0.2067], ["C", "2i", 0.4568, 0.5338, 0.0465], ["H", "2i", 0.0936, 0.6585, 0.514], ["H", "2i", 0.0884, 0.4411, 0.6862], ["H", "2i", 0.0984, 0.8692, 0.5905], ["H", "2i", 0.1518, 0.6676, 0.7559], ["H", "2i", 0.217, 0.201, 0.5122], ["H", "2i", 0.3854, 0.2701, 0.3331], ["H", "2i", 0.4117, 0.4826, 0.4097], ["N", "2i", 0.2085, 0.5282, 0.2001], ["S", "2i", 0.127, 0.1911, 0.0948], ["S", "2i", 0.3399, 0.8726, 0.3005], ["S", "2i", 0.4387, 0.2334, 0.9027]], "relaxed_in": "r²SCAN+rVV10", "starting_structure": "a measured one from the Crystallography Open Database"}, "values": {"band_gap_eV": 1.63, "gap_type": "indirect", "valence_top_at": "zone-boundary point k = (0, 0.5, 0)", "conduction_bottom_at": "zone-boundary point k = (0.5, 0, −0.5)", "least_direct_gap_eV": 1.73, "least_direct_gap_at": "near k = (0.07, 0.29, −0.17)", "band_gap_with_spin_orbit_eV": 1.63}, "ground_state": {"method": "r²SCAN+rVV10", "program": "dft", "energy_above_hull_meV_per_atom": 166, "band_gap_eV": 0.97, "magnetic_order": "none"}, "notes_on_the_results": {"notes": ["Spin–orbit coupling doesn't change the gap in r²SCAN on this structure, and so is taken not to change HSE06's."]}, "run_times": {"this_property": ["HSE06 single point with band energies (34 atoms, 48 k-points, bands at 5 k-points): 31 s on 32 vCPUs (AMD EPYC).", "r²SCAN single point, 2 runs (34 atoms): 6 s (30 k-points) and 12 s (112 k-points) on 16 vCPUs (AMD EPYC).", "r²SCAN single point with band energies, 2 runs (34 atoms, 64 k-points): 10 s (bands at 59 k-points) and 21 s (bands at 207 k-points) on 16 vCPUs (AMD EPYC).", "r²SCAN+SOC single point with band energies (34 atoms, 48 k-points, with a search for the band edges over many further k-points): 24 s on 16 vCPUs (AMD EPYC).", "Together these used 36 vCPU-minutes.", "Of these, the runs added for a study of the band edges with spin–orbit coupling (methods run: r²SCAN, r²SCAN+SOC) used 19 vCPU-minutes.", "A calculation may also rest on runs that weren't added for it."]}}